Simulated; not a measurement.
{"formula": "S", "space_group": "P3_221", "property": "electric field gradients and quadrupole couplings", "method": {"name": "r²SCAN+rVV10", "program": "dft", "known_error": "In our tests on 74 crystals, 83 quadrupole couplings of various elements lay typically 10% from the measured ones, and within 25% four times in five, though small ones can be far off."}, "notes": ["The gradients are for atoms at rest. Vzz is the tensor's principal value of largest size. A coupling is the size of eQVzz/h, for the isotope's tabulated quadrupole moment Q (Stone, IAEA, INDC(NDS)-0833, 2021). A site's number counts its element's sites in the structure's order.", "The remaining notes are on the crystal's structure and ground state.", "Another structure of this formula, a measured one (COD 9011362) in space group Fddd, made of separate S₈ molecules, lies 22 meV per atom below the crystal.", "The gap in r²SCAN+rVV10 is typically 20 to 30% too narrow, by our tests."], "structure": {"cell": {"a": 7.526, "c": 4.368}, "sites": [["S", "3a", 0.1132, 0, "2/3"], ["S", "6c", 0.234, 0.6888, 0.0953]], "relaxed_in": "r²SCAN+rVV10", "starting_structure": "a calculated one from the Materials Project"}, "values": {"sites": {"S1": {"Vzz_1e21_V_per_m2": -26.9, "asymmetry": 0.52, "Vzz_axis": "at 90° to its shortest bond (to S)", "isotope": "33S", "quadrupole_coupling_size_MHz": 45.1, "highest_NQR_line_MHz": 23.5}, "S2": {"Vzz_1e21_V_per_m2": -26.9, "asymmetry": 0.53, "Vzz_axis": "at 90° to its shortest bond (to S)", "isotope": "33S", "quadrupole_coupling_size_MHz": 45.1, "highest_NQR_line_MHz": 23.5}}}, "ground_state": {"method": "r²SCAN+rVV10", "program": "dft", "energy_above_hull_meV_per_atom": 22, "magnetic_order": "none"}, "notes_on_the_results": {"notes": ["By Löwdin's projections, S1's p orbital along the axis of Vzz holds 1.83 electrons, and the two across it 1.13 each on average; S2's p orbital along the axis of Vzz holds 1.83 electrons, and the two across it 1.13 each on average. These counts move charge from anions to cations, so they compare only between sites with like neighbours, and to about 0.03 electron. In our tests such counts followed large changes of a gradient, but not always those of about 10%."]}, "run_times": {"this_property": ["r²SCAN+rVV10 single point with electric field gradients (9 atoms, 243 k-points): 9 s on 4 vCPUs (AMD EPYC).", "r²SCAN+rVV10 single point (9 atoms, 243 k-points): 12 s on 4 vCPUs (AMD EPYC).", "Together these used 84 vCPU-seconds."]}}